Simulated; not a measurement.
{"material": "amorphous SiO₂/largely crystalline HfO₂ with an oxide layer of 75% Ge and 25% Ta", "family": "dipole layers between amorphous silica and largely crystalline hafnia", "design": {"dopant": "Ta", "codopant": "Ge", "share": 75}, "added_cations_1e14_per_cm2": {"Ge": 5.44, "Ta": 1.81}, "method": "Learned potentials made this structure. NEP89 quenched the two films, and PET-MAD relaxed them, and then, with every mass set to 25 u, melted the middle of the stack at 5000 K, held it at 3200 K for 4.5 ps, cooled it to 1400 K in 9 ps and then to 100 K, and relaxed it. r²SCAN at 500 eV (PAW, Γ point, dipole correction) then relaxed it for up to 12 steps, towards 0.12 eV/Å. Atoms tagged 0 stayed where the potentials put them, and those tagged 2 moved as one body. The undoped stacks' and crystalline oxides' values were calculated beforehand in the DFT code, with the same PAW files. A threshold shift is the vacuum step of a blank, which is the same stack with a layer of HfO₂, less this stack's.", "check_against_measurements": "This method missed its check: for six elements, differences between mean shifts were 0.32 V off, where 0.25 was allowed and predicting no change gives 0.44. That supports a large change's direction, and not its size. The other quantities are unchecked. No measured shift was compared for Ge.", "limits": "There is no silicon channel, gate metal or fixed charge, and the layer was put at the interface by hand. The potentials have no explicit long-range electrostatics. PET-MAD's energies favour large dipoles more than r²SCAN's do, so it probably exaggerates differences between layers. The slab's free faces can set its gap. The melt's height is fixed by an assumed volume for each oxide, which the added thickness mostly repeats.", "note": "This is one small glass. Its step scatters from glass to glass by 0.6 to 1.2 V, depending on the layer, so only the mean of many is a prediction. A state's shares are as the DFT code divides it among the atoms, and another division would give other shares.", "zero_of_the_shifts": "The blank only adds HfO₂ to HfO₂, which should shift nothing, yet its vacuum step lies 0.26 ± 0.05 V from that of the stack with no layer, for an unknown cause. So the zero of these shifts is unsure by about that much, and those from the blank were mostly more negative than the measured ones. This layer's mean shift is negative from the blank and positive from the stack with no layer, so the calculation doesn't show which way it moves a threshold.", "threshold_shift_of_all_cells_V": {"mean": -0.209, "standard_error": 0.072, "cells": 126, "mean_from_the_stack_with_no_layer": 0.06}, "r2SCAN": {"vacuum_step_hafnia_less_silica_eV": -1.691, "slab_gap_eV": 4.189, "highest_filled_state_shares": {"O": 0.94, "Si": 0.0, "Hf": 0.04, "Ge": 0.0, "Ta": 0.01}, "lowest_empty_state_shares": {"O": 0.41, "Si": 0.01, "Hf": 0.13, "Ge": 0.02, "Ta": 0.43}, "threshold_shift_V": 0.068, "largest_force_left_eV_per_angstrom": 0.097, "dopants": {"Ge": {"effective_coordination_number": 4.11, "oxygen_bond_angstrom": 1.758, "share_of_its_oxygens_on_Si": 0.36, "share_of_its_oxygens_on_Hf": 0.36}, "Ta": {"effective_coordination_number": 4.9, "oxygen_bond_angstrom": 1.928, "share_of_its_oxygens_on_Si": 0.27, "share_of_its_oxygens_on_Hf": 0.45}}, "Si_O_Si_bridges": 41, "oxygens_on_one_Si": 14, "O_O_bonds": 0}, "structure_from_the_learned_potentials": {"cell_angstrom": [10.5, 10.5, 29.0], "elements": "O Si O Si O O O Si Si Si Si O O O O O O O Si O O O O O O O O Si Si O O O Si Si Si Si O O O O O Si O Si Si O O Si O O O Si Si Si O O Si O O O O O O O O O O Si Si O O Si O O O O Hf O Hf O Hf O O O O O O O Hf O O O O Hf O Hf Hf Hf Hf Hf O O O O O O O O Hf Hf O O O O O O O O Hf Hf O O Hf O Hf O O Hf O Hf O Hf O O Hf O Hf O Hf Hf O Hf O O Ge Ta O Ge Ge Ge O O O O O O Ge O O O O O O Ge O O O Ta O", "tags": "1110001101110111100011001101110100101100111100011110000000010000010000011221121111111212211212212211222212111121112221121222222221121121221211221111111111111111111111111", "positions_angstrom": [[5.31, 8.412, 14.014], [4.318, 9.641, 14.053], [7.023, 2.376, 9.955], [8.991, 2.382, 6.241], [5.299, 9.043, 7.14], [9.316, 6.219, 5.155], [4.178, 10.416, 12.635], [10.167, 10.306, 10.34], [4.609, 7.704, 7.723], [1.929, 5.226, 11.061], [6.675, 2.88, 15.339], [1.237, 10.499, 9.95], [9.418, 9.768, 7.502], [2.961, 2.107, 13.418], [7.222, 5.091, 9.617], [2.804, 6.581, 10.867], [4.355, 5.181, 9.425], [3.86, 3.095, 8.028], [1.38, 1.75, 6.6], [6.755, 5.609, 5.147], [2.511, 4.334, 12.28], [4.61, 7.767, 9.328], [10.026, 8.776, 5.154], [5.055, 3.831, 5.888], [6.458, 4.142, 11.913], [9.066, 0.772, 9.595], [8.08, 2.36, 7.595], [4.349, 6.537, 10.344], [9.477, 5.378, 11.19], [8.36, 6.257, 12.007], [10.437, 7.407, 7.352], [7.859, 3.94, 15.086], [5.292, 5.45, 5.821], [2.692, 6.386, 6.172], [2.54, 0.782, 9.342], [8.342, 5.941, 8.781], [4.059, 6.95, 15.9], [9.7, 5.784, 9.628], [0.071, 2.704, 6.513], [8.96, 0.892, 5.536], [1.946, 4.343, 9.686], [2.944, 0.933, 12.319], [0.475, 5.581, 11.717], [0.137, 10.302, 13.297], [9.948, 10.167, 6.004], [8.339, 5.241, 7.34], [8.464, 3.611, 5.322], [7.736, 1.386, 8.868], [9.768, 10.359, 11.916], [1.587, 0.15, 12.699], [9.915, 5.084, 17.857], [4.161, 2.634, 6.506], [5.199, 0.071, 7.655], [8.218, 5.172, 5.721], [0.951, 0.298, 6.002], [2.693, 2.35, 5.834], [10.4, 7.28, 5.722], [2.547, 5.174, 7.265], [3.906, 0.121, 8.633], [10.035, 8.765, 9.839], [8.208, 7.57, 8.621], [5.4, 6.366, 7.188], [3.919, 6.022, 5.138], [6.625, 0.3, 8.362], [1.715, 1.569, 8.163], [3.062, 1.443, 10.765], [4.995, 1.237, 6.529], [9.597, 8.398, 8.352], [3.162, 4.442, 8.593], [3.12, 7.67, 7.066], [1.366, 6.71, 5.32], [7.378, 3.785, 10.624], [8.167, 6.241, 20.155], [1.902, 9.729, 23.858], [1.904, 6.232, 23.862], [10.468, 8.129, 18.117], [1.19, 6.222, 18.264], [1.901, 2.729, 23.859], [6.793, 9.551, 17.943], [0.243, 6.194, 20.102], [4.199, 0.864, 19.839], [5.484, 6.453, 19.96], [0.267, 2.904, 19.879], [7.685, 7.76, 18.407], [3.141, 2.121, 16.275], [4.308, 4.482, 21.849], [5.097, 8.543, 18.009], [9.557, 4.487, 21.848], [3.053, 7.98, 23.434], [5.521, 9.767, 20.207], [4.755, 0.234, 15.213], [9.561, 7.979, 21.849], [1.308, 7.157, 16.239], [3.05, 0.98, 23.431], [6.828, 0.982, 22.045], [9.465, 4.708, 15.83], [0.467, 9.73, 22.329], [5.718, 6.231, 22.333], [4.252, 8.112, 19.699], [1.487, 9.59, 18.66], [9.554, 0.986, 21.846], [1.582, 4.482, 22.044], [9.594, 9.734, 23.797], [9.592, 2.734, 23.799], [2.632, 9.97, 17.089], [9.595, 6.231, 23.804], [6.006, 3.056, 16.782], [5.183, 0.731, 17.943], [10.011, 8.143, 15.859], [9.184, 4.514, 19.763], [6.832, 4.483, 22.043], [2.476, 7.612, 18.863], [0.152, 9.72, 20.247], [3.061, 4.413, 14.987], [4.304, 0.981, 21.849], [7.155, 6.231, 23.862], [4.345, 9.732, 23.806], [6.849, 8.748, 16.108], [6.672, 2.627, 18.581], [8.299, 0.982, 23.43], [2.075, 4.509, 18.032], [4.345, 6.229, 23.802], [8.304, 7.98, 23.433], [1.587, 7.981, 22.043], [3.05, 4.479, 23.433], [7.151, 2.733, 23.86], [6.835, 7.98, 22.045], [5.714, 2.732, 22.332], [7.153, 9.73, 23.859], [9.334, 0.916, 19.665], [9.142, 9.811, 16.49], [5.715, 9.73, 22.334], [8.27, 2.635, 19.945], [8.179, 9.784, 19.642], [0.465, 2.732, 22.33], [6.233, 6.137, 17.059], [8.302, 4.482, 23.432], [1.579, 0.981, 22.042], [1.258, 2.726, 18.125], [0.467, 6.232, 22.333], [5.427, 2.492, 20.107], [9.212, 8.001, 19.78], [4.31, 7.987, 21.852], [4.341, 2.731, 23.801], [3.756, 2.847, 14.754], [9.202, 1.125, 16.087], [10.484, 8.899, 14.104], [6.675, 5.819, 12.416], [3.889, 0.572, 16.687], [6.785, 6.221, 18.759], [7.365, 4.514, 18.668], [2.934, 9.754, 20.031], [6.465, 6.068, 14.11], [8.94, 3.833, 11.146], [2.656, 1.603, 18.87], [0.31, 4.537, 14.44], [2.643, 7.486, 15.088], [10.143, 0.894, 14.449], [10.124, 2.753, 16.637], [0.179, 0.744, 18.112], [2.104, 6.644, 13.682], [8.924, 6.605, 15.615], [5.437, 2.916, 14.304], [1.874, 4.92, 13.806], [2.838, 9.117, 14.539], [7.539, 1.466, 15.286], [5.424, 6.655, 11.532], [5.915, 7.219, 15.522], [7.93, 1.12, 17.903]]}, "structure_after_r2SCAN": {"cell_angstrom": [10.5, 10.5, 29.0], "elements": "O Si O Si O O O Si Si Si Si O O O O O O O Si O O O O O O O O Si Si O O O Si Si Si Si O O O O O Si O Si Si O O Si O O O Si Si Si O O Si O O O O O O O O O O Si Si O O Si O O O O Hf O Hf O Hf O O O O O O O Hf O O O O Hf O Hf Hf Hf Hf Hf O O O O O O O O Hf Hf O O O O O O O O Hf Hf O O Hf O Hf O O Hf O Hf O Hf O O Hf O Hf O Hf Hf O Hf O O Ge Ta O Ge Ge Ge O O O O O O Ge O O O O O O Ge O O O Ta O", "tags": "1110001101110111100011001101110100101100111100011110000000010000010000011221121111111212211212212211222212111121112221121222222221121121221211221111111111111111111111111", "positions_angstrom": [[5.814, 8.393, 13.901], [4.853, 9.651, 13.858], [7.022, 2.368, 9.949], [8.991, 2.382, 6.241], [5.299, 9.043, 7.14], [9.316, 6.219, 5.155], [4.626, 10.397, 12.431], [10.244, 10.321, 10.36], [4.609, 7.704, 7.723], [1.941, 5.197, 11.029], [7.456, 2.867, 15.223], [1.306, 10.524, 9.961], [9.418, 9.768, 7.502], [3.581, 2.113, 13.29], [7.221, 5.087, 9.6], [2.764, 6.588, 10.807], [4.351, 5.176, 9.431], [3.86, 3.095, 8.028], [1.38, 1.75, 6.6], [6.755, 5.609, 5.147], [2.724, 4.296, 12.123], [4.62, 7.757, 9.329], [10.026, 8.776, 5.154], [5.055, 3.831, 5.888], [6.438, 4.165, 11.871], [9.069, 0.757, 9.662], [8.08, 2.36, 7.595], [4.332, 6.533, 10.347], [9.512, 5.352, 11.172], [8.391, 6.274, 11.931], [10.437, 7.407, 7.352], [8.633, 3.91, 14.88], [5.292, 5.45, 5.821], [2.692, 6.386, 6.172], [2.581, 0.813, 9.329], [8.342, 5.941, 8.781], [4.576, 7.091, 15.927], [9.715, 5.77, 9.611], [0.071, 2.704, 6.513], [8.96, 0.892, 5.536], [1.924, 4.324, 9.65], [3.376, 0.931, 12.208], [0.506, 5.476, 11.739], [0.614, 10.276, 13.256], [9.948, 10.167, 6.004], [8.339, 5.241, 7.34], [8.464, 3.611, 5.322], [7.749, 1.374, 8.877], [10.084, 10.384, 11.986], [2.032, 0.154, 12.628], [10.742, 5.188, 17.733], [4.161, 2.634, 6.506], [5.199, 0.071, 7.655], [8.218, 5.172, 5.721], [0.951, 0.298, 6.002], [2.693, 2.35, 5.834], [10.4, 7.28, 5.722], [2.547, 5.174, 7.265], [3.906, 0.121, 8.633], [10.067, 8.79, 9.831], [8.208, 7.57, 8.621], [5.4, 6.366, 7.188], [3.919, 6.022, 5.138], [6.625, 0.3, 8.362], [1.715, 1.569, 8.163], [3.238, 1.484, 10.682], [4.995, 1.237, 6.529], [9.597, 8.398, 8.352], [3.162, 4.442, 8.593], [3.12, 7.67, 7.066], [1.366, 6.71, 5.32], [7.373, 3.783, 10.605], [8.987, 6.334, 20.018], [2.749, 9.82, 23.708], [2.75, 6.322, 23.712], [11.276, 8.217, 18.002], [2.026, 6.282, 18.107], [2.747, 2.819, 23.708], [7.666, 9.613, 17.69], [1.086, 6.273, 19.956], [5.012, 0.922, 19.679], [6.331, 6.541, 19.836], [1.087, 2.94, 19.733], [8.555, 7.797, 18.172], [3.895, 2.168, 16.131], [5.154, 4.572, 21.699], [5.959, 8.594, 17.867], [10.404, 4.577, 21.698], [3.9, 8.07, 23.284], [6.327, 9.862, 20.062], [5.359, 0.258, 14.977], [10.407, 8.069, 21.699], [1.889, 7.175, 16.087], [3.896, 1.07, 23.281], [7.675, 1.072, 21.895], [10.174, 4.722, 15.755], [1.314, 9.82, 22.179], [6.565, 6.321, 22.183], [5.086, 8.187, 19.546], [2.314, 9.658, 18.537], [10.401, 1.076, 21.696], [2.429, 4.572, 21.894], [10.44, 9.824, 23.647], [10.438, 2.824, 23.648], [3.397, 9.977, 16.923], [10.442, 6.321, 23.654], [6.795, 3.158, 16.656], [5.944, 0.76, 17.75], [10.548, 8.136, 15.839], [10.023, 4.614, 19.626], [7.679, 4.573, 21.893], [3.295, 7.688, 18.712], [0.972, 9.836, 20.104], [4.052, 4.433, 14.665], [5.15, 1.071, 21.698], [8.001, 6.321, 23.712], [5.191, 9.822, 23.656], [7.531, 8.734, 15.869], [7.47, 2.766, 18.46], [9.146, 1.072, 23.28], [2.897, 4.544, 17.957], [5.191, 6.319, 23.652], [9.15, 8.071, 23.283], [2.434, 8.071, 21.892], [3.897, 4.569, 23.282], [7.998, 2.823, 23.71], [7.681, 8.07, 21.894], [6.561, 2.823, 22.182], [8.0, 9.82, 23.709], [10.111, 0.995, 19.55], [9.664, 9.8, 16.543], [6.562, 9.82, 22.183], [9.077, 2.752, 19.826], [8.99, 9.827, 19.494], [1.311, 2.822, 22.179], [6.85, 6.186, 16.988], [9.148, 4.572, 23.282], [2.425, 1.071, 21.892], [2.058, 2.779, 17.974], [1.313, 6.322, 22.183], [6.207, 2.58, 19.945], [10.031, 8.081, 19.641], [5.156, 8.077, 21.701], [5.188, 2.821, 23.651], [4.548, 2.773, 14.56], [9.963, 1.133, 16.136], [10.989, 8.87, 14.064], [6.721, 5.831, 12.376], [4.636, 0.6, 16.527], [7.601, 6.314, 18.602], [8.236, 4.628, 18.471], [3.771, 9.802, 19.901], [6.73, 5.957, 14.103], [8.93, 3.824, 11.133], [3.371, 1.539, 18.716], [1.195, 4.527, 14.597], [3.222, 7.556, 14.965], [10.826, 0.856, 14.486], [10.806, 2.822, 16.63], [0.885, 0.776, 17.903], [2.838, 6.622, 13.566], [9.537, 6.572, 15.512], [6.238, 2.728, 14.173], [2.65, 4.902, 13.747], [3.368, 9.172, 14.382], [8.298, 1.45, 15.321], [5.396, 6.64, 11.558], [6.431, 7.25, 15.476], [8.671, 1.207, 17.874]]}, "run_times": ["melt and quench of 2 cells with the learned potential PET-MAD, 64 runs (169 atoms): 2,138 to 6,758 s each on 4 vCPUs (AMD EPYC, Intel Xeon).", "r²SCAN relaxation, 127 runs (169 atoms): 109 to 902 s each on 16 vCPUs (AMD EPYC, Intel Xeon).", "HSE06 single point, 4 runs (169 atoms): 449 to 876 s each on 16 vCPUs (AMD EPYC, Intel Xeon)."]}